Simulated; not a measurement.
{"formula": "BiSbO4", "space_group": "C2/c", "property": "orbital make-up of the electronic states", "method": {"name": "r²SCAN, with Löwdin's projections of the states", "program": "our DFT code", "known_error": "In our tests on 61 crystals, our DFT code and VASP agreed within 0.05 eV on a centre and 1 point on a share nine times in ten, but another choice of orbitals often changes a share by 10 to 60% of itself, and typically moves a centre by 0.1 eV, or by 0.3 for an early metal's d and 0.7 for a metal's p."}, "notes": ["Our DFT code projects the states on free atoms' orbitals, made orthogonal by Löwdin's method, and our own script averages over energy, so counts and shares are approximate.", "A shell's centre is the mean energy of the middle 80% of its filled states, over all its element's atoms, and its marks are the means around their 10% and 90% points. Its count includes its share of the bonds, so a formally empty shell has one too.", "What a shell has below the lowest energy that is counted, as in the 2s bands of N, O and F, is left out, so its count can be short.", "Energies are from the valence-band top, and states are counted down to −12 eV, or −17 for Bi 6s and Sb 5s. A shell may have gaps between its marks, so its centre is a mean and needn't be a level. Weight in a distant band can pull a mark far out, and the centre too.", "The shares of the highest filled and the lowest empty state are means over any states that are degenerate with them. Those within 0.3 eV can differ, since a flatter band nearby can outweigh that state.", "The rest of the states lies in shells that aren't named, such as most elements' outer s, or in no orbital, as between the atoms.", "These states are calculated without spin–orbit coupling, which would split Bi 6p and Sb 5p.", "The remaining notes are on the crystal's structure and ground state.", "A crystal with this formula and space group has been made, but this one began from another, predicted structure, and needn't have the same arrangement of atoms.", "With spin–orbit coupling a gap in r²SCAN is usually too narrow, so it needn't be nearer the real one than the gap without."], "values": {"filled_shells": {"Bi 6s": {"electrons_per_atom": 1.8, "centre_eV": -8.04, "lower_mark_eV": -10.0, "upper_mark_eV": -0.7}, "Bi 6p": {"electrons_per_atom": 1.2, "centre_eV": -3.85, "lower_mark_eV": -5.8, "upper_mark_eV": -1.8}, "Sb 5s": {"electrons_per_atom": 0.7, "centre_eV": -8.31, "lower_mark_eV": -9.9, "upper_mark_eV": -6.3}, "Sb 5p": {"electrons_per_atom": 1.1, "centre_eV": -4.91, "lower_mark_eV": -6.0, "upper_mark_eV": -3.1}, "O 2p": {"electrons_per_atom": 5.0, "centre_eV": -2.78, "lower_mark_eV": -6.3, "upper_mark_eV": -0.9}}, "shares_within_0.3_eV_of_the_valence_band_top_percent": {"O 2p": 76, "Bi 6s": 17, "Bi 6p": 4, "Sb 5p": 1, "the rest": 2}, "shares_within_0.3_eV_of_the_conduction_band_bottom_percent": {"Sb 5s": 30, "O 2p": 30, "Bi 6p": 23, "Sb 5p": 1, "the rest": 16}, "shares_of_the_highest_filled_state_percent": {"O 2p": 79, "Bi 6s": 16, "Bi 6p": 3, "the rest": 2}, "shares_of_the_lowest_empty_state_percent": {"Sb 5s": 30, "O 2p": 27, "Bi 6p": 24, "Sb 5p": 1, "the rest": 17}}, "structure": {"cell": {"a": 7.124, "b": 11.054, "c": 5.034, "beta": 125.39}, "sites": [["Bi", "4e", 0, 0.1526, 0.25], ["Sb", "4e", 0, 0.5849, 0.25], ["O", "8f", 0.152, 0.2899, 0.6612], ["O", "8f", 0.2064, 0.462, 0.2172]], "relaxed_in": "r²SCAN", "starting_structure": "a calculated one from the Alexandria database"}, "ground_state": {"method": "r²SCAN", "program": "our DFT code", "energy_above_hull_meV_per_atom": 61, "magnetic_order": "none"}, "notes_on_the_results": {"notes": ["The remaining notes are on the crystal's structure and ground state.", "The crystal lies 61 meV per atom above another structure of this formula, a measured one (COD 1558107) in space group C2/c too but with its atoms arranged differently.", "Without spin–orbit coupling, a wide gap in r²SCAN of an oxide of Bi is typically within about 10% of the measured edge of absorption."]}, "run_times": {"this_property": ["Our DFT code, r²SCAN single point with density of states (12 atoms, 6×6×6 k-mesh, 12×12×12 k-mesh for the density of states): 32 s on 16 vCPUs (AMD EPYC)."]}}